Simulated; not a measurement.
{"formula": "YPt2GaSi", "space_group": "P4/nmm", "property": "plasma frequency and Fermi velocity", "method": {"name": "r²SCAN", "program": "The DFT code and BoltzTraP2 26.3.1", "known_error": "In our tests on 28 metals, its plasma frequencies missed the measured ones by 13% in the median and were mostly too high, most of all in the magnets Fe and FeSn, at 1.7 and 2.6 times the measured."}, "notes": ["BoltzTraP2 interpolated the bands from 720 irreducible k-points. The sums over the Fermi surface are at 300 K, without spin–orbit coupling. The plasma frequency is Drude's, unscreened. All electrons are taken to have one mean free path λ, which isn't calculated. Correlations that make electrons heavier are left out."], "values": {"plasma_frequency_eV": 4.95, "rms_fermi_velocity_1e5_m_per_s": 6.06, "resistivity_times_mean_free_path_1e-16_ohm_m2": 12.5, "lowest_plasma_frequency_eV": 3.36, "highest_plasma_frequency_eV": 5.58, "resistivity_times_mean_free_path_along_best_axis_1e-16_ohm_m2": 9.67, "resistivity_times_mean_free_path_along_worst_axis_1e-16_ohm_m2": 30.1}, "structure": {"origin_choice": 2, "cell": {"a": 4.156, "c": 10.243}, "sites": [["Y", "2c", 0.25, 0.25, 0.2503], ["Pt", "2a", 0.75, 0.25, 0], ["Pt", "2c", 0.25, 0.25, 0.6447], ["Ga", "2b", 0.75, 0.25, 0.5], ["Si", "2c", 0.25, 0.25, 0.8711]], "relaxed_in": "r²SCAN", "starting_structure": "a calculated one from the Open Quantum Materials Database"}, "ground_state": {"method": "r²SCAN", "program": "dft", "energy_above_hull_meV_per_atom": 0, "magnetic_order": "none"}, "notes_on_the_results": {"notes": ["The plasma frequency is 5.58 eV in the ab plane and 3.36 along c, with a root mean square of 4.95. On their own k-mesh, these sums have 0.45 states per eV and atom at the Fermi level.", "The resistivity times λ is 9.67 × 10⁻¹⁶ Ω m² in the ab plane and 30.1 along c, with a harmonic mean of 12.5."]}, "run_times": {"this_property": ["r²SCAN single point with band energies (10 atoms, 256 k-points, bands at 50 k-points): 17 s on 4 vCPUs (AMD EPYC).", "r²SCAN single point with band energies, 6 runs (10 atoms, 256 k-points): from 9 s (bands at 126 k-points) to 20 s (bands at 720 k-points) on 16 vCPUs (AMD EPYC), summing to 77 s.", "BoltzTraP2, band interpolation and Boltzmann transport, 4 runs (10 atoms, 8 bands): from 6 s (50 irreducible k-points) to 10 s (720 irreducible k-points) on 4 vCPUs (AMD EPYC), summing to 30 s.", "Together these used 24 vCPU-minutes."]}}